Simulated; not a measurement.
{"formula": "Mg2AlSi", "space_group": "P2_1/m", "property": "relaxed structure and formation energy", "method": {"name": "r²SCAN", "program": "dft", "known_error": "On alloys and other crystals with few anions or none in our tests, it missed measured formation enthalpies by 0.05 eV per atom and volumes by 1.5% on average. Its competing phases and elements may have used any of our builds. Put on one zero, their energies agreed within 0.13 meV per atom in nine of ten, but about one magnetic run in fifty ended in another state."}, "notes": ["The hull is built from a list of measured and predicted phases of these elements, in the same method. Most of those were relaxed by a learned potential and then loosely by DFT, which in a few left the potential's cell as it was.", "The states at the Fermi level are averaged over about 0.1 eV.", "A label such as Mg1 counts that element's sites, in the structure's order.", "The formation energy is relative to hcp Mg, fcc Al and diamond Si.", "Our list of phases has no other structure of this formula, so none was compared."], "caution": "Some of these results are doubtful; see the notes after them.", "structure": {"cell": {"a": 5.686, "b": 3.908, "c": 6.948, "beta": 100.29}, "sites": [["Mg", "2e", 0.1124, 0.25, 0.3772], ["Mg", "2e", 0.7182, 0.25, 0.9192], ["Al", "2e", 0.5929, 0.25, 0.3535], ["Si", "2e", 0.1988, 0.25, 0.7909]], "relaxed_in": "r²SCAN", "before_relaxation": {"source": "a guess, made by putting other elements into a known structure and scaling its cell", "space_group": "P2_1/m", "cell": {"a": 5.603, "b": 3.743, "c": 8.155, "beta": 107.39}, "sites": [["Mg", "2e", 0.2055, 0.25, 0.4249], ["Mg", "2e", 0.7164, 0.25, 0.9334], ["Al", "2e", 0.6541, 0.25, 0.2803], ["Si", "2e", 0.1544, 0.25, 0.7826]]}}, "values": {"formation_energy_eV_per_atom": -0.01, "energy_above_hull_meV_per_atom": 143, "cohesive_energy_eV_per_atom": 2.93, "band_gap_eV": 0.0, "states_at_fermi_level_per_eV_per_atom": 0.23, "unenhanced_sommerfeld_coefficient_mJ_per_K2_per_mol_of_atoms": 0.55, "density_g_per_cm3": 2.27, "volume_Å3_per_atom": 18.99, "magnetic_order": "none", "dimensions_of_bonding": 3, "is_polar": false, "nearest_neighbours_Å": {"Al–Si": 2.58, "Mg–Si": 2.75}, "neighbours": {"Mg1": "3 Si (2 at 2.75 and 1 at 2.83 Å), 4 Al (1 at 2.77, 1 at 2.93 and 2 at 3.00 Å) and 4 Mg (2 at 3.02 and 2 at 3.11 Å)", "Mg2": "4 Si (2 at 2.79, 1 at 2.93 and 1 at 3.02 Å), 3 Al (2 at 3.06 and 1 at 3.22 Å) and 2 Mg at 3.11 Å", "Al": "2 Si at 2.58 Å, 7 Mg at 2.77 to 3.22 Å and 2 Al at 3.14 Å", "Si": "2 Al at 2.58 Å and 7 Mg at 2.75 to 3.02 Å"}, "shortest_distances_of_other_pairs_Å": {"Si–Si": 3.91}, "lowest_mixture_of_other_formulas": [{"formula": "Mg2Si", "space_group": "Fm-3m", "share_of_atoms": 0.75, "formation_energy_eV_per_atom": -0.204, "structure_is_from": "the Materials Project"}, {"formula": "Al", "share_of_atoms": 0.25}], "energy_above_that_mixture_meV_per_atom": 143}, "notes_on_the_results": {"notes": ["DFT reaches this structure both by itself and after a learned potential has taken the relaxation's first steps. No distortion of lower symmetry was looked for, except any that an order of spins or orbitals brings, so the crystal may be unstable against one.", "The crystal's relaxation moved far from the starting structure.", "No moments survive from a start with parallel spins."]}, "run_times": {"relaxation_and_ground_state": ["The learned potential PET-MAD, first guess at the structure, which DFT may not use (8 atoms): 16 s on 4 vCPUs (AMD EPYC).", "r²SCAN single point, 4 runs (8 atoms): from 7 s (210 k-points, light settings) to 11 s (210 k-points, spin-polarised, light settings) on 4 vCPUs (AMD EPYC), summing to 35 s.", "r²SCAN single point (8 atoms, 588 k-points): 7 s on 16 vCPUs (AMD EPYC).", "r²SCAN relaxation (8 atoms, 240 k-points, 7 steps): 8 s on 16 vCPUs (AMD EPYC).", "r²SCAN relaxation, 2 runs (8 atoms, 96 k-points): 7 s (2 steps) and 15 s (9 steps) on 4 vCPUs (AMD EPYC).", "r²SCAN single point with band energies (8 atoms, 280 k-points, bands at 396 k-points): 7 s on 16 vCPUs (AMD EPYC).", "Together these used 11 vCPU-minutes."]}}